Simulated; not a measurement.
{"material": "amorphous SiO₂/largely crystalline HfO₂ with an oxide layer of 50% Ge and 50% Nb", "family": "dipole layers between amorphous silica and largely crystalline hafnia", "design": {"dopant": "Nb", "codopant": "Ge", "share": 50}, "added_cations_1e14_per_cm2": {"Ge": 3.63, "Nb": 3.63}, "method": "Learned potentials made this structure. NEP89 quenched the two films, and PET-MAD relaxed them, and then, with every mass set to 25 u, melted the middle of the stack at 5000 K, held it at 3200 K for 4.5 ps, cooled it to 1400 K in 9 ps and then to 100 K, and relaxed it. r²SCAN at 500 eV (PAW, Γ point, dipole correction) then relaxed it for up to 12 steps, towards 0.12 eV/Å. Atoms tagged 0 stayed where the potentials put them, and those tagged 2 moved as one body. The undoped stacks' and crystalline oxides' values were calculated beforehand in the DFT code, with the same PAW files. A threshold shift is the vacuum step of a blank, which is the same stack with a layer of HfO₂, less this stack's.", "check_against_measurements": "This method missed its check: for six elements, differences between mean shifts were 0.32 V off, where 0.25 was allowed and predicting no change gives 0.44. That supports a large change's direction, and not its size. The other quantities are unchecked. No measured shift was compared for Ge. No measured shift was compared for Nb.", "limits": "There is no silicon channel, gate metal or fixed charge, and the layer was put at the interface by hand. The potentials have no explicit long-range electrostatics. PET-MAD's energies favour large dipoles more than r²SCAN's do, so it probably exaggerates differences between layers. The slab's free faces can set its gap. The melt's height is fixed by an assumed volume for each oxide, which the added thickness mostly repeats.", "note": "This is one small glass. Its step scatters from glass to glass by 0.6 to 1.2 V, depending on the layer, so only the mean of many is a prediction. A state's shares are as the DFT code divides it among the atoms, and another division would give other shares.", "zero_of_the_shifts": "The blank only adds HfO₂ to HfO₂, which should shift nothing, yet its vacuum step lies 0.26 ± 0.05 V from that of the stack with no layer, for an unknown cause. So the zero of these shifts is unsure by about that much, and those from the blank were mostly more negative than the measured ones. This layer's mean shift is negative from the blank and positive from the stack with no layer, so the calculation doesn't show which way it moves a threshold.", "threshold_shift_of_all_cells_V": {"mean": -0.135, "standard_error": 0.064, "cells": 125, "mean_from_the_stack_with_no_layer": 0.124}, "r2SCAN": {"vacuum_step_hafnia_less_silica_eV": -1.855, "slab_gap_eV": 3.676, "highest_filled_state_shares": {"O": 0.96, "Si": 0.02, "Hf": 0.01, "Ge": 0.0, "Nb": 0.01}, "lowest_empty_state_shares": {"O": 0.34, "Si": 0.01, "Hf": 0.04, "Ge": 0.0, "Nb": 0.61}, "threshold_shift_V": 0.889, "largest_force_left_eV_per_angstrom": 0.079, "dopants": {"Ge": {"effective_coordination_number": 4.21, "oxygen_bond_angstrom": 1.774, "share_of_its_oxygens_on_Si": 0.44, "share_of_its_oxygens_on_Hf": 0.44}, "Nb": {"effective_coordination_number": 4.65, "oxygen_bond_angstrom": 1.909, "share_of_its_oxygens_on_Si": 0.29, "share_of_its_oxygens_on_Hf": 0.47}}, "Si_O_Si_bridges": 41, "oxygens_on_one_Si": 14, "O_O_bonds": 0}, "HSE06_on_that_structure": {"vacuum_step_hafnia_less_silica_eV": -1.99, "slab_gap_eV": 4.777}, "structure_from_the_learned_potentials": {"cell_angstrom": [10.5, 10.5, 29.0], "elements": "O Si Si Si O O O Si O O O O O O O Si O O Si Si O O Si O O Si O O Si O Si O Si O Si O O O Si O O O O O Si Si O O O Si O O O O Si O O Si O O O O O Si O Si O Si Si Si O O O O Hf O O O Hf Hf O Hf O Hf Hf O O Hf O O O O Hf O O O O Hf Hf O O O Hf O O Hf O O O O Hf O Hf Hf O O Hf Hf Hf O O O O O O O O O Hf O O Hf Hf Hf Hf O O O O Hf O O O O O Ge Nb O O Ge Nb Ge O O O O Ge O O O Nb O O O O O O O Nb O", "tags": "00010101100101010011101101110001011110000001000010010101011110101100010112121211111222221212111212222222112122211212121121221211112122121122211111111111111111111111111111", "positions_angstrom": [[7.743, 0.365, 5.354], [9.655, 6.299, 7.973], [7.18, 1.645, 6.229], [8.152, 6.62, 10.812], [1.966, 5.513, 5.556], [2.859, 3.936, 9.541], [10.245, 7.582, 7.188], [2.407, 9.109, 10.071], [2.612, 4.293, 12.224], [6.762, 8.245, 5.16], [7.498, 1.3, 7.807], [1.921, 0.05, 10.665], [8.402, 5.485, 7.322], [3.846, 2.25, 11.438], [0.429, 5.288, 7.894], [6.84, 0.587, 15.734], [3.124, 0.401, 6.58], [3.268, 7.054, 7.318], [1.275, 9.802, 14.047], [2.641, 3.219, 10.972], [6.671, 7.466, 10.864], [9.973, 4.476, 5.603], [4.99, 7.369, 10.734], [5.618, 0.966, 12.85], [5.882, 6.712, 7.147], [0.44, 7.737, 11.882], [3.953, 8.658, 10.473], [7.317, 10.396, 9.903], [1.796, 0.036, 7.45], [5.55, 1.588, 6.03], [4.544, 6.226, 7.905], [1.2, 8.076, 10.469], [3.195, 3.532, 7.997], [8.958, 6.695, 9.389], [7.437, 3.682, 12.032], [9.802, 0.734, 10.347], [8.358, 3.756, 13.361], [1.057, 1.199, 8.345], [6.973, 10.341, 8.356], [4.412, 6.795, 5.02], [4.245, 4.676, 7.523], [9.366, 8.758, 5.168], [4.045, 2.17, 8.106], [4.315, 6.657, 12.026], [7.913, 9.271, 5.749], [8.308, 4.665, 5.925], [7.144, 5.593, 5.121], [2.264, 9.379, 8.496], [1.482, 6.668, 12.511], [2.872, 6.86, 5.741], [5.365, 10.351, 7.998], [4.748, 6.393, 9.475], [7.734, 9.245, 7.397], [2.757, 9.165, 14.359], [6.051, 6.814, 5.535], [1.205, 2.486, 10.787], [7.751, 3.126, 5.899], [8.276, 0.786, 10.899], [0.519, 9.032, 12.845], [10.416, 2.424, 15.066], [0.15, 9.663, 15.282], [1.903, 3.441, 6.985], [7.739, 5.078, 11.202], [0.908, 4.65, 6.462], [1.958, 5.905, 14.821], [4.774, 2.343, 12.796], [0.64, 10.018, 6.479], [0.274, 8.526, 5.988], [4.538, 0.976, 7.148], [0.85, 1.105, 10.014], [1.712, 7.989, 5.35], [8.096, 10.349, 12.221], [3.421, 4.113, 20.167], [2.141, 5.801, 22.158], [9.95, 2.211, 19.898], [10.114, 2.306, 21.952], [0.712, 9.577, 18.194], [2.142, 9.302, 22.161], [4.627, 2.396, 19.882], [4.516, 5.874, 19.88], [7.646, 0.507, 17.121], [9.617, 5.627, 19.804], [6.998, 7.077, 16.266], [3.607, 9.3, 23.559], [6.272, 0.557, 22.457], [7.387, 2.308, 22.16], [4.859, 5.806, 21.975], [6.272, 7.555, 22.457], [0.741, 2.24, 18.43], [4.902, 0.554, 23.932], [8.05, 5.762, 18.49], [7.717, 4.057, 23.976], [9.877, 9.249, 19.82], [0.911, 7.425, 16.813], [0.682, 4.03, 20.335], [7.384, 9.307, 22.162], [0.742, 7.614, 20.121], [3.607, 2.3, 23.559], [8.864, 2.305, 23.54], [10.156, 7.556, 23.906], [7.716, 0.558, 23.974], [10.112, 5.805, 21.952], [3.606, 5.8, 23.557], [4.859, 9.306, 21.976], [8.956, 8.65, 17.748], [2.19, 0.68, 18.456], [2.459, 7.55, 23.975], [8.664, 0.526, 19.573], [2.459, 4.051, 23.975], [4.902, 7.552, 23.932], [1.027, 0.551, 22.44], [8.517, 3.347, 17.026], [2.123, 7.682, 18.632], [1.027, 4.05, 22.437], [3.561, 0.608, 20.041], [2.459, 0.55, 23.98], [7.11, 3.973, 18.25], [8.864, 5.804, 23.539], [1.978, 3.985, 18.678], [1.761, 3.884, 16.493], [10.157, 4.052, 23.908], [2.905, 5.848, 18.338], [10.154, 0.555, 23.907], [4.902, 4.054, 23.933], [5.432, 8.876, 13.488], [4.86, 2.307, 21.976], [6.052, 0.537, 20.376], [3.446, 7.598, 20.211], [4.645, 9.304, 19.896], [8.691, 7.617, 20.03], [2.142, 2.299, 22.161], [2.073, 2.146, 15.104], [1.026, 7.552, 22.437], [8.863, 9.305, 23.54], [7.204, 7.585, 18.472], [7.386, 5.806, 22.16], [6.025, 7.55, 20.342], [5.942, 4.208, 20.112], [7.717, 7.555, 23.974], [6.272, 4.056, 22.458], [10.112, 9.305, 21.952], [2.319, 0.836, 16.467], [0.708, 0.463, 20.322], [6.194, 2.119, 18.524], [1.494, 0.849, 13.735], [7.024, 0.531, 18.776], [3.067, 5.833, 13.18], [7.521, 10.01, 14.734], [9.704, 5.096, 15.362], [4.429, 9.242, 14.945], [0.767, 5.485, 16.165], [10.374, 8.874, 16.758], [3.313, 2.443, 18.336], [3.797, 2.55, 14.093], [7.835, 2.338, 11.149], [8.669, 3.753, 19.811], [6.675, 10.121, 13.203], [5.867, 3.549, 12.486], [4.341, 7.928, 16.084], [5.218, 0.169, 15.721], [5.394, 6.265, 16.154], [9.363, 7.245, 11.771], [5.776, 4.524, 16.863], [3.242, 9.307, 18.351], [5.379, 6.634, 18.189], [4.528, 5.714, 14.483], [0.313, 5.349, 18.197], [7.217, 2.043, 15.101], [8.805, 3.199, 15.155], [6.198, 9.436, 18.518]]}, "structure_after_r2SCAN": {"cell_angstrom": [10.5, 10.5, 29.0], "elements": "O Si Si Si O O O Si O O O O O O O Si O O Si Si O O Si O O Si O O Si O Si O Si O Si O O O Si O O O O O Si Si O O O Si O O O O Si O O Si O O O O O Si O Si O Si Si Si O O O O Hf O O O Hf Hf O Hf O Hf Hf O O Hf O O O O Hf O O O O Hf Hf O O O Hf O O Hf O O O O Hf O Hf Hf O O Hf Hf Hf O O O O O O O O O Hf O O Hf Hf Hf Hf O O O O Hf O O O O O Ge Nb O O Ge Nb Ge O O O O Ge O O O Nb O O O O O O O Nb O", "tags": "00010101100101010011101101110001011110000001000010010101011110101100010112121211111222221212111212222222112122211212121121221211112122121122211111111111111111111111111111", "positions_angstrom": [[7.743, 0.365, 5.354], [9.655, 6.299, 7.973], [7.18, 1.645, 6.229], [8.169, 6.602, 10.811], [1.966, 5.513, 5.556], [2.856, 3.928, 9.541], [10.245, 7.582, 7.188], [2.421, 9.095, 10.066], [2.643, 4.228, 12.231], [6.762, 8.245, 5.16], [7.498, 1.3, 7.807], [1.934, 0.03, 10.666], [8.402, 5.485, 7.322], [3.886, 2.211, 11.383], [0.429, 5.288, 7.894], [6.919, 0.484, 15.678], [3.124, 0.401, 6.58], [3.268, 7.054, 7.318], [1.355, 9.731, 14.019], [2.666, 3.181, 10.961], [6.692, 7.45, 10.871], [9.973, 4.476, 5.603], [5.009, 7.366, 10.729], [5.669, 0.901, 12.772], [5.882, 6.712, 7.147], [0.474, 7.683, 11.861], [3.969, 8.651, 10.47], [7.321, 10.385, 9.9], [1.796, 0.036, 7.45], [5.55, 1.588, 6.03], [4.544, 6.226, 7.905], [1.224, 8.046, 10.452], [3.195, 3.532, 7.997], [8.966, 6.691, 9.388], [7.477, 3.652, 11.998], [9.824, 0.695, 10.32], [8.402, 3.708, 13.326], [1.057, 1.199, 8.345], [6.973, 10.341, 8.356], [4.412, 6.795, 5.02], [4.245, 4.676, 7.523], [9.366, 8.758, 5.168], [4.045, 2.17, 8.106], [4.33, 6.626, 11.998], [7.913, 9.271, 5.749], [8.308, 4.665, 5.925], [7.144, 5.593, 5.121], [2.264, 9.379, 8.496], [1.509, 6.599, 12.474], [2.872, 6.86, 5.741], [5.365, 10.351, 7.998], [4.768, 6.394, 9.469], [7.734, 9.245, 7.397], [2.818, 9.056, 14.34], [6.051, 6.814, 5.535], [1.222, 2.458, 10.794], [7.751, 3.126, 5.899], [8.307, 0.765, 10.877], [0.574, 8.966, 12.835], [10.5, 2.356, 14.969], [0.239, 9.621, 15.261], [1.903, 3.441, 6.985], [7.762, 5.06, 11.192], [0.908, 4.65, 6.462], [2.001, 5.826, 14.788], [4.829, 2.282, 12.733], [0.64, 10.018, 6.479], [0.274, 8.526, 5.988], [4.538, 0.976, 7.148], [0.867, 1.084, 10.01], [1.712, 7.989, 5.35], [8.151, 10.332, 12.2], [3.497, 4.014, 20.119], [2.202, 5.702, 22.099], [10.028, 2.114, 19.835], [10.175, 2.207, 21.893], [0.788, 9.487, 18.138], [2.203, 9.203, 22.102], [4.71, 2.301, 19.82], [4.596, 5.775, 19.814], [7.722, 0.401, 17.064], [9.692, 5.533, 19.75], [7.097, 6.995, 16.188], [3.668, 9.202, 23.5], [6.333, 0.459, 22.398], [7.448, 2.21, 22.1], [4.92, 5.708, 21.915], [6.333, 7.457, 22.398], [0.831, 2.141, 18.38], [4.963, 0.456, 23.872], [8.143, 5.663, 18.429], [7.779, 3.959, 23.916], [9.949, 9.146, 19.765], [0.975, 7.335, 16.758], [0.758, 3.93, 20.28], [7.445, 9.208, 22.103], [0.816, 7.523, 20.059], [3.668, 2.201, 23.5], [8.925, 2.207, 23.48], [10.218, 7.457, 23.847], [7.777, 0.46, 23.915], [10.174, 5.706, 21.892], [3.667, 5.702, 23.497], [4.92, 9.207, 21.916], [9.033, 8.547, 17.692], [2.28, 0.587, 18.387], [2.52, 7.451, 23.916], [8.739, 0.43, 19.513], [2.52, 3.952, 23.915], [4.964, 7.453, 23.873], [1.089, 0.452, 22.38], [8.617, 3.2, 16.985], [2.208, 7.581, 18.574], [1.088, 3.952, 22.378], [3.64, 0.511, 19.976], [2.52, 0.452, 23.92], [7.21, 3.875, 18.174], [8.925, 5.706, 23.48], [2.065, 3.885, 18.628], [1.836, 3.789, 16.455], [10.219, 3.954, 23.848], [2.988, 5.749, 18.28], [10.216, 0.457, 23.848], [4.964, 3.956, 23.874], [5.466, 8.822, 13.427], [4.921, 2.209, 21.917], [6.127, 0.442, 20.318], [3.517, 7.499, 20.149], [4.718, 9.2, 19.833], [8.757, 7.526, 19.977], [2.203, 2.201, 22.102], [2.161, 2.08, 15.051], [1.088, 7.453, 22.378], [8.924, 9.206, 23.48], [7.286, 7.479, 18.395], [7.447, 5.707, 22.101], [6.088, 7.44, 20.28], [6.019, 4.115, 20.041], [7.778, 7.456, 23.914], [6.333, 3.958, 22.398], [10.174, 9.207, 21.893], [2.412, 0.763, 16.404], [0.774, 0.366, 20.269], [6.281, 2.024, 18.47], [1.604, 0.769, 13.692], [7.104, 0.433, 18.716], [3.103, 5.786, 13.152], [7.566, 9.888, 14.68], [9.752, 5.008, 15.346], [4.498, 9.163, 14.911], [0.824, 5.386, 16.131], [10.449, 8.786, 16.706], [3.404, 2.349, 18.28], [3.879, 2.485, 14.046], [7.885, 2.323, 11.104], [8.75, 3.655, 19.755], [6.719, 10.059, 13.153], [5.911, 3.496, 12.44], [4.438, 7.856, 16.057], [5.292, 0.087, 15.683], [5.492, 6.182, 16.083], [9.394, 7.205, 11.765], [5.917, 4.436, 16.761], [3.324, 9.206, 18.291], [5.46, 6.525, 18.119], [4.589, 5.658, 14.434], [0.398, 5.265, 18.157], [7.318, 1.926, 15.03], [8.883, 3.109, 15.096], [6.286, 9.331, 18.475]]}, "run_times": ["melt and quench of 2 cells with the learned potential PET-MAD, 64 runs (170 atoms): 2,487 to 5,472 s each on 4 vCPUs (AMD EPYC, Intel Xeon).", "r²SCAN relaxation, 128 runs (170 atoms): 121 to 1,749 s each on 16 vCPUs (AMD EPYC, Intel Xeon).", "HSE06 single point, 4 runs (170 atoms): 461 to 986 s each on 16 vCPUs (AMD EPYC, Intel Xeon)."]}